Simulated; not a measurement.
{"formula": "Y3IrO6", "space_group": "R-3", "property": "orbital make-up of the electronic states", "method": {"name": "r²SCAN, with Löwdin's projections of the states", "program": "our DFT code", "known_error": "In our tests on 61 crystals, our DFT code and VASP agreed within 0.05 eV on a centre and 1 point on a share nine times in ten, but another choice of orbitals often changes a share by 10 to 60% of itself, and typically moves a centre by 0.1 eV, or by 0.3 for an early metal's d and 0.7 for a metal's p."}, "notes": ["Our DFT code projects the states on free atoms' orbitals, made orthogonal by Löwdin's method, and our own script averages over energy, so counts and shares are approximate.", "A shell's centre is the mean energy of the middle 80% of its filled states, over all its element's atoms, and its marks are the means around their 10% and 90% points. Its count includes its share of the bonds, so a formally empty shell has one too.", "What a shell has below the lowest energy that is counted, as in the 2s bands of N, O and F, is left out, so its count can be short.", "Energies are from the valence-band top, and states are counted down to −12 eV. A shell may have gaps between its marks, so its centre is a mean and needn't be a level. Weight in a distant band can pull a mark far out, and the centre too.", "The shares of the highest filled and the lowest empty state are means over any states that are degenerate with them. Those within 0.3 eV can differ, since a flatter band nearby can outweigh that state.", "The rest of the states lies in shells that aren't named, such as most elements' outer s, or in no orbital, as between the atoms. Most metals' empty p shells aren't projected on, so their neighbours' counts and shares take in part of that weight.", "The d shell of Y is wide enough to take in part of the neighbours' states, so its weight in the filled states can be too high.", "These states are calculated without spin–orbit coupling, which would split Ir 5d.", "The remaining notes are on the crystal's structure and ground state.", "In our tests on compounds of Rh, Ir, Pd, Pt or Au with oxygen or a halogen, the gap in r²SCAN was typically 30 to 50% narrower than HSE06's, which may itself be too wide.", "With spin–orbit coupling a gap in r²SCAN is usually too narrow, so it needn't be nearer the real one than the gap without."], "values": {"filled_shells": {"Y 4d": {"electrons_per_atom": 1.2, "centre_eV": -4.6, "lower_mark_eV": -6.3, "upper_mark_eV": -2.4}, "Ir 5d": {"electrons_per_atom": 7.1, "centre_eV": -2.64, "lower_mark_eV": -6.3, "upper_mark_eV": -0.1}, "O 2p": {"electrons_per_atom": 4.9, "centre_eV": -4.19, "lower_mark_eV": -6.1, "upper_mark_eV": -2.4}}, "shares_within_0.3_eV_of_the_valence_band_top_percent": {"Ir 5d": 72, "O 2p": 22, "Y 4d": 3, "the rest": 2}, "shares_within_0.3_eV_of_the_conduction_band_bottom_percent": {"Ir 5d": 52, "O 2p": 23, "Y 4d": 15, "the rest": 10}, "shares_of_the_highest_filled_state_percent": {"Ir 5d": 70, "O 2p": 26, "Y 4d": 2, "the rest": 2}, "shares_of_the_lowest_empty_state_percent": {"Ir 5d": 53, "O 2p": 20, "Y 4d": 17, "the rest": 11}}, "structure": {"cell": {"a": 9.669, "c": 9.996}, "sites": [["Y", "18f", 0.0464, 0.267, 0.1865], ["Ir", "3a", 0, 0, 0], ["Ir", "3b", 0, 0, 0.5], ["O", "18f", 0.0305, 0.197, 0.8939], ["O", "18f", 0.0366, 0.2094, 0.4017]], "relaxed_in": "r²SCAN", "starting_structure": "a calculated one from the Alexandria database"}, "ground_state": {"method": "r²SCAN", "program": "our DFT code", "energy_above_hull_meV_per_atom": 78, "magnetic_order": "none"}, "run_times": {"this_property": ["Our DFT code, r²SCAN single point with density of states (20 atoms, 4×4×4 k-mesh, 9×9×9 k-mesh for the density of states): 19 s on 16 vCPUs (AMD EPYC)."]}}